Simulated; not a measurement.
{"formula": "Zr2Ni2Zn", "space_group": "P4/mbm", "property": "orbital make-up of the electronic states", "method": {"name": "r²SCAN, with Löwdin's projections of the states", "program": "our DFT code", "known_error": "In our tests on 61 crystals, our DFT code and VASP agreed within 0.05 eV on a centre and 1 point on a share nine times in ten, but another choice of orbitals often changes a share by 10 to 60% of itself, and typically moves a centre by 0.1 eV, or by 0.3 for an early metal's d and 0.7 for a metal's p."}, "notes": ["Our DFT code projects the states on free atoms' orbitals, made orthogonal by Löwdin's method, and our own script averages over energy, so counts and shares are approximate.", "A shell's centre is the mean energy of the middle 80% of its filled states, over all its element's atoms, and its marks are the means around their 10% and 90% points. Its count includes its share of the bonds, so a formally empty shell has one too.", "In our tests against measurement (in arXiv:1505.05245 and arXiv:2007.11150), r²SCAN put the d states of Zn and Cd 1.6 to 3.2 eV too high.", "Energies are from the Fermi level, and states are counted down to −12 eV, or −17 for Zr 4d and Zn 3d. A shell may have gaps between its marks, so its centre is a mean and needn't be a level. Weight in a distant band can pull a mark far out, and the centre too.", "Densities of states are of both spins, and are converged to about 5%, except beside narrow peaks and in dips. Those at the Fermi level are averaged over about 0.1 eV, so beside a steep edge they take in its tail.", "The rest of the states lies in shells that aren't named, such as most elements' outer s, or in no orbital, as between the atoms. Most metals' empty p shells aren't projected on, so their neighbours' counts and shares take in part of that weight."], "structure": {"cell": {"a": 6.995, "c": 3.275}, "sites": [["Zr", "4g", 0.1742, 0.6742, 0], ["Ni", "4h", 0.3742, 0.8742, 0.5], ["Zn", "2b", 0, 0, 0.5]], "relaxed_in": "r²SCAN", "starting_structure": "a calculated one from the Open Quantum Materials Database"}, "values": {"filled_shells": {"Zr 4d": {"electrons_per_atom": 3.3, "centre_eV": -2.3, "lower_mark_eV": -4.5, "upper_mark_eV": -0.3}, "Ni 3d": {"electrons_per_atom": 8.8, "centre_eV": -2.35, "lower_mark_eV": -3.4, "upper_mark_eV": -1.3}, "Zn 3d": {"electrons_per_atom": 9.9, "centre_eV": -7.05, "lower_mark_eV": -7.1, "upper_mark_eV": -6.9}}, "states_at_the_fermi_level_per_eV_per_atom": 0.77, "mean_states_per_eV_per_atom_in_ranges_from_the_fermi_level": {"−1.5 to 0 eV": 0.77, "−0.3 to 0 eV": 0.7, "0 to 0.3 eV": 0.64, "0 to 1.5 eV": 0.67}, "shares_at_the_fermi_level_percent": {"Zr 4d": 61, "Ni 3d": 18, "the rest": 20}, "states_at_the_fermi_level_per_eV_per_atom_of_its_element": {"Zr 4d": 1.17, "Ni 3d": 0.35, "Zn 3d": 0.019}}, "ground_state": {"method": "r²SCAN", "program": "our DFT code", "energy_above_hull_meV_per_atom": 11, "magnetic_order": "none"}, "notes_on_the_results": {"notes": ["Within 1.5 eV of the Fermi level the density of states, per eV and atom and averaged over about 0.1 eV, is highest (1.03) at +1.15 eV. Within 1.5 eV of the Fermi level it is lowest (0.51) at the upper end of that range."]}, "run_times": {"this_property": ["Our DFT code, r²SCAN single point with density of states (10 atoms, 275 k-points, 2,000-point k-mesh for the density of states): 22 s on 16 vCPUs (AMD EPYC)."]}}